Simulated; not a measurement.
{"step": "H2* → 2 H*", "covered_by": "I*, 6 in the cell, or 5.6 a nm²", "face": "RuAl(100)", "about": "Part of a network of reactions for the thermal atomic layer deposition of RuAl on itself. The slab was cut from the crystal at rev-vdW-DF2's lattice (a = 2.993 Å), and is 8.8 Å thick, with its lowest 57% of atoms held and Al outermost. In rev-vdW-DF2 it had the lowest surface energy of 8 endings of 5 low-index faces that aren't polar, each in its smallest cell, at chemical potentials midway between those of the film's equilibria with its two neighbouring solids. In rev-vdW-DF2's tests of this slab with Cl, CO and an adatom, a finer k-mesh than the energies' moved an energy of adsorption by up to 0.02 eV (0.9%), a wider cell (where the site was the same) by 0.02 eV (0.9%), and more held layers by 0.02 eV (1.2%), where the percentages are of those energies' mean size.", "method": "Plane-wave PAW DFT in our DFT code. rev-vdW-DF2 made the structures and vibrations, from starts that learned potentials proposed, and r²SCAN+rVV10, optB88-vdW and RPBE are single points on those structures. optB88-vdW is close kin to rev-vdW-DF2, so their agreement shows little. RPBE has no dispersion, so it binds large fragments too weakly, to the slab and to each other. A star marks what is adsorbed. Energies are electronic, with no zero-point energy unless they say so. PET-MAD ran with D3 dispersion. The slab is Al48Ru36, with its lowest 48 atoms held, in a cell of 1.07 nm² by 25 Å, with a dipole correction. Its k-mesh is 2×2 shifted for structures and 3×3 for energies, which are extrapolated from a Gaussian smearing of 0.2 eV. Each energy had a search for lower electronic states. rev-vdW-DF2's also tested for a magnet, and the other methods have spin only where it found one. In a bond or a structure the slab's atoms are marked (s) and the layer's (l), and z is from the slab's highest atom under the layer alone. Atoms count as bonded within 1.22 times the sum of their covalent radii plus 0.1 Å, and hollows of different stacking aren't told apart. Wavenumbers are with the slab held still, so by the reduced mass the stretch of a bond to one of its atoms is too low, by up to about half where that atom is much the lighter. The layer is held still too, so the stretch of a heavy atom's bond to one of its light atoms can be several times too low. The layer's copies are spectators, and whatever the equation names is added to them. Every structure has that same count, which stay whole on the slab but are arranged anew, and its energy is taken against the layer alone, as its own search arranged it, which needn't be the lowest way. What is added can squeeze the spectators into the rest of a small cell, which can cost more than on a wide face at this coverage. Only a metal atom that is added, bare or in a complex, may bond to spectators, and not if one of its ligands is their like. Any other bond to one counts as another species, and so as another step. Whether such a layer would form, or last at a process's temperature, isn't tested here. Each reactant and product is at its lowest found, in a cell of its own with the whole layer. But H2* was sought by landing the free molecule, so a lower form may lie behind a barrier. A path may pass through such a form, and the values still count from the given one.", "the_layer_alone_in_rev-vdW-DF2": {"copies_by_their_bonds": {"I to 2 Al": 6}}, "search": "The learned potential PET-MAD began 18 scans and 40 guesses with the bonds half made, tried tops in 112 further arrangements of the spectators, and refined the lowest. DFT tried 3 of its lowest paths, and a lower one may exist. Moves between sites, of the spectators too, are taken to be faster than the step.", "known_errors": ["Against 15 barriers of small molecules on Ru, Rh, Ir and NiAl, derived from measurements (three are those of functionals that match molecular beams, one of them RPBE), the mean absolute error was 0.41 eV (46% of the mean size) in rev-vdW-DF2, 0.50 (55%) in r²SCAN+rVV10, 0.35 (39%) in optB88-vdW and 0.16 (18%) in RPBE. On average rev-vdW-DF2 put the 7 from the gas 0.56 eV (77%) too low, the 5 splittings on the surface 0.29 eV (31%) too low and the 3 recombinations 0.28 eV (22%) too high. In rev-vdW-DF2, 29 differences between them of over 0.2 eV (0.87 on average) were 58% off, and 86% had the right sign. So rev-vdW-DF2 missed our pass mark (0.2 eV and 25%, with differences under 50% off and 85% right in sign). RPBE met it. Trends between faces are barely tested. No measured case had a halogen, a precursor or a large ligand, or was on Mo or a silicide.", "That check is of clean faces. Among spectators only two values were checked, water's binding among O on Ru and CO's barrier to burning among O on Rh (with 0.44 of a layer, against the measured 0.5), and the mean absolute error was 0.18 eV (20% of the mean size) in rev-vdW-DF2, 0.33 (37%) in r²SCAN+rVV10, 0.18 (21%) in optB88-vdW and 0.27 (30%) in RPBE. These are too few for a pass.", "A lower arrangement may exist. A fragment that is no step's reactant has seldom had such a start.", "Of 161 random states and tops on covered faces, a search twice as long from another seed found one lower by over 0.1 eV for 29 (18%), by 1.12 eV at most, and only a higher one for 25. It found one for 1 of the 2 that had none.", "In 14 random cases with no spin in the narrower cells, VASP's r²SCAN+rVV10 gave the saddles' heights over their two ends within 0.008 eV of this program's on average (1.0% of their mean size), and 0.04 eV at worst."], "outcome": "The top is a saddle that was converged on DFT's forces, with a negative curvature along its mode. DFT relaxations from its two sides gave the structures before and after it. Those could stop at 0.05 eV/Å, so either may be a shelf and no true minimum.", "top_above_the_reactants_eV": {"covered": {"rev-vdW-DF2": 0.92, "r²SCAN+rVV10": 0.89, "optB88-vdW": 0.98, "RPBE": 1.1, "range": "0.21 eV, 22% of their mean size (0.09 eV without RPBE)"}, "clean": {"rev-vdW-DF2": 0.86, "r²SCAN+rVV10": 0.84, "optB88-vdW": 0.91, "RPBE": 0.98}}, "top_above_the_free_molecule_eV": {"covered": {"rev-vdW-DF2": 0.85, "r²SCAN+rVV10": 0.83, "optB88-vdW": 0.89, "RPBE": 1.13, "range": "0.30 eV, 32% of their mean size (0.06 eV without RPBE)", "signs": "agree"}, "clean": {"rev-vdW-DF2": 0.81, "r²SCAN+rVV10": 0.8, "optB88-vdW": 0.86, "RPBE": 0.98}}, "top_above_the_products_eV": {"covered": {"rev-vdW-DF2": 1.26, "r²SCAN+rVV10": 1.5, "optB88-vdW": 1.18, "RPBE": 1.22, "range": "0.32 eV, 25% of their mean size (0.32 eV without RPBE)"}, "clean": {"rev-vdW-DF2": 1.19, "r²SCAN+rVV10": 1.0, "optB88-vdW": 1.35, "RPBE": 1.31}}, "reaction_energy_eV": {"covered": {"rev-vdW-DF2": -0.34, "r²SCAN+rVV10": -0.61, "optB88-vdW": -0.21, "RPBE": -0.12, "range": "0.49 eV, 153% of their mean size (0.40 eV without RPBE)", "signs": "agree"}, "clean": {"rev-vdW-DF2": -0.34, "r²SCAN+rVV10": -0.15, "optB88-vdW": -0.44, "RPBE": -0.33}}, "rise_of_the_top_from_the_clean_face_eV": {"rev-vdW-DF2": 0.04, "r²SCAN+rVV10": 0.03, "optB88-vdW": 0.03, "RPBE": 0.15, "range": "0.12 eV, of values near zero (0.01 eV without RPBE)", "signs": "too near zero to tell"}, "rates": {"about": "By transition-state theory, at kT/h over the highest in free energy of the top and the two sides, with no tunnelling, diffusion or count of equivalent paths. Where two fragments meet, a constant is per site, and is to be multiplied by both coverages. The adsorbate's atoms vibrate harmonically on a rigid slab, with imaginary modes and those under 50 cm⁻¹ raised to that, which understates the entropy of what is loosely bound. They leave out the layer's own vibrations and the entropy of its arrangements.", "°C": [200, 300, 400], "forward": {"rev-vdW-DF2_zero_point_change_to_the_top_eV": 0.0, "rev-vdW-DF2_prefactor_over_the_top_at_300_°C_per_s": "9.8e+09", "log10_rate_constant_per_s": {"rev-vdW-DF2": [0.3, 1.9, 3.0], "r²SCAN+rVV10": [0.7, 2.2, 3.2], "optB88-vdW": [-0.3, 1.4, 2.5], "RPBE": [-1.6, 0.3, 1.6], "range": [2.3, 1.9, 1.6], "range_without_RPBE": [1.0, 0.8, 0.7]}}, "backward": {"rev-vdW-DF2_zero_point_change_to_the_top_eV": -0.07, "rev-vdW-DF2_prefactor_over_the_top_at_300_°C_per_s": "8.9e+12", "log10_rate_constant_per_s": {"rev-vdW-DF2": [0.2, 2.5, 4.1], "r²SCAN+rVV10": [-2.3, 0.4, 2.3], "optB88-vdW": [1.1, 3.2, 4.7], "RPBE": [0.7, 2.8, 4.4], "range": [3.4, 2.8, 2.4], "range_without_RPBE": [3.4, 2.8, 2.4]}}, "from_the_gas": {"about": "Of an ideal gas that is trapped at every collision, and then either leaves or takes this step, on 15 sites a nm². It assumes a free way to where the path begins, which may be a ready hole in the layer, so the real chance may be orders of magnitude lower.", "collisions_per_site_and_s_at_10_Pa": [57000.0, 52000.0, 48000.0], "log10_chance_per_collision_if_the_way_in_is_free": {"rev-vdW-DF2": [-11.0, -9.4, -8.3], "r²SCAN+rVV10": [-10.7, -9.2, -8.1], "optB88-vdW": [-11.3, -9.7, -8.5], "RPBE": [-13.9, -11.8, -10.4], "range": [3.2, 2.6, 2.3], "range_without_RPBE": [0.6, 0.5, 0.4]}}}, "in_rev-vdW-DF2": {"apart": {"H2*": "it lies clear of the slab", "H*": "H to 1 Ru"}, "along_the_path": {"before": {"eV_against_the_top_on_the_structures_mesh": -0.81, "parting_H1–H2_Å": 0.77, "bonded": "no bond to the slab"}, "top": {"eV_against_the_top_on_the_structures_mesh": 0.0, "parting_H1–H2_Å": 1.08, "bonded": "H to 1 Al (×2)"}, "after": {"eV_against_the_top_on_the_structures_mesh": -0.95, "parting_H1–H2_Å": 2.43, "bonded": "H to 1 Al; H to 1 Ru"}}, "at_the_top": {"bonds_to_the_slab_Å": {"H1–Al(s)": [1.74], "H2–Al(s)": [1.79]}, "bader_charge_e": -0.55, "bader_charges_e": {"H1": -0.43, "H2": -0.12}, "work_function_eV": {"the_layer_alone": 4.94, "with_it": 5.11}, "wavenumbers_cm-1": "1242i 494 649 878 1312 1505", "to_the_nearest_spectators_Å": ["H1–I(l) 3.27", "H2–I(l) 3.30", "H1–I(l) 3.79"], "structure_Å": "H1 0.00 0.00 1.54; H2 -0.79 -0.17 0.82; Al(s) 0.77 0.17 -0.01; I(l) 0.35 -3.15 2.36; I(l) -3.30 -1.32 2.63; I(l) 3.70 -0.22 2.36"}}, "doubts": ["Some of these results are doubtful; see the notes after them."], "notes_on_the_results": {"doubts": ["H2* has an imaginary mode, of 90i cm⁻¹, so a lower structure may lie near."]}, "run_times": ["a search for a fragment's layers with the learned potential PET-MAD (96 atoms): 1,724 s on 16 vCPUs (AMD EPYC).", "anneals by molecular dynamics, and relaxations with a learned potential, and not DFT (90 atoms): 68 s on one shared H100.", "relaxations with a learned potential, and not DFT (90 atoms): 2 s on one shared H100.", "rev-vdW-DF2 relaxation of a slab in our DFT code, 5 runs (90 atoms): 41 to 77 s each on 16 vCPUs (AMD EPYC).", "rev-vdW-DF2 single point on a slab in our DFT code, with a search for lower electronic states, 3 runs (90 to 92 atoms): 25 to 336 s each on 16 vCPUs (AMD EPYC, Intel Xeon).", "a search for a fragment's poses with the learned potential PET-MAD (86 atoms): 145 s on 16 vCPUs (AMD EPYC).", "a search for a step's saddles with the learned potential PET-MAD, 2 runs (86 to 92 atoms): 714 to 1,529 s each on 16 vCPUs (AMD EPYC).", "a search for a fragment's poses among spectators with the learned potential PET-MAD (92 atoms): 195 s on 16 vCPUs (AMD EPYC).", "rev-vdW-DF2 search for a saddle and its ends in our DFT code, with the learned potential PET-MAD choosing the steps (92 atoms): 1,067 s on 16 vCPUs (Intel Xeon).", "r²SCAN+rVV10 single point on a slab in our DFT code, with a search for lower electronic states, 2 runs (90 to 92 atoms): 141 to 180 s each on 16 vCPUs (AMD EPYC).", "optB88-vdW single point on a slab in our DFT code, with a search for lower electronic states, 2 runs (90 to 92 atoms): 48 to 101 s each on 16 vCPUs (AMD EPYC, Intel Xeon).", "RPBE single point on a slab in our DFT code, with a search for lower electronic states, 2 runs (90 to 92 atoms): 51 to 85 s each on 16 vCPUs (AMD EPYC, Intel Xeon).", "rev-vdW-DF2 force constants of an adsorbate by finite differences in our DFT code (92 atoms): 156 s on 16 vCPUs (AMD EPYC)."]}